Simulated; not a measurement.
{"formula": "(C4N4S4Cl2)(PF6)", "space_group": "C2/c", "property": "magnetic ground state among collinear orders", "method": {"name": "r²SCAN+rVV10", "program": "dft", "known_error": "On insulators without a U in our tests, it told rightly whether a magnet has a net moment or is an antiferromagnet in 124 of 135, missed measured ordered moments by 0.4 μB on average, and gave an order to 9 of 22 that really have none. Its competing phases and elements may have used any of our builds. Put on one zero, their energies agreed within 0.13 meV per atom in nine of ten, but about one magnetic run in fifty ended in another state."}, "notes": ["The moments are spins alone, and a site's is that within a sphere whose radius is about 0.4 of its atom's shortest bond.", "A label such as C1 counts that element's sites, in the structure's order."], "caution": "Some of these results are doubtful; see the notes after them.", "structure": {"cell": {"a": 11.245, "b": 12.61, "c": 10.41, "beta": 112.69}, "sites": [["C", "8f", 0.1534, 0.1022, 0.2589], ["C", "8f", 0.2178, 0.1401, 0.3983], ["P", "4e", 0, 0.6724, 0.25], ["N", "8f", 0.1469, 0.0005, 0.2348], ["N", "8f", 0.2208, 0.2416, 0.4326], ["S", "8f", 0.2122, 0.4591, 0.4822], ["S", "8f", 0.2201, 0.0743, 0.8673], ["Cl", "8f", 0.0843, 0.1873, 0.1238], ["F", "8f", 0.0583, 0.2376, 0.6808], ["F", "8f", 0.0578, 0.4186, 0.6812], ["F", "8f", 0.1332, 0.3271, 0.8876]], "relaxed_in": "r²SCAN+rVV10", "starting_structure": "a measured one from the Crystallography Open Database"}, "values": {"magnetic_order": "antiferromagnetic", "kind_of_order_is_decided_in_this_method": true, "net_moment_μB_per_formula_unit": 0.0, "site_moments_μB": {"C1": [0.01, -0.01], "N1": [0.01, -0.01], "N2": [0.07, -0.07], "S1": [0.05, -0.05], "S2": [0.05, -0.05]}, "list_of_orders": [{"order": "the ground state's order (spins opposed in none of the S1–S2 pairs at 4.02 Å, all of the S2–S2 pairs at 4.60 Å and all of the S1–S1 pairs at 5.04 Å)", "energy_meV_per_magnetic_atom": -1.1}, {"order": "spins opposed in half of the S1–S2 pairs at 4.02 Å, all of the S2–S2 pairs at 4.60 Å and half of the S1–S1 pairs at 5.04 Å", "energy_meV_per_magnetic_atom": -1.1}, {"order": "spins opposed in all of the S1–S2 pairs at 4.02 Å, all of the S2–S2 pairs at 4.60 Å and none of the S1–S1 pairs at 5.04 Å", "energy_meV_per_magnetic_atom": -1.0}, {"order": "parallel spins", "energy_meV_per_magnetic_atom": 0}]}, "ground_state": {"method": "r²SCAN+rVV10", "program": "dft", "energy_above_hull_meV_per_atom": 178}, "notes_on_the_results": {"notes": ["By their coarse meshes of k-points, the list's energies can be several meV off.", "Its volume ends 6% smaller than in the measured structure from which it began. The calculation leaves out thermal and zero-point expansion.", "Spins are parallel out to 4.15 Å, and opposed in all of the S2–S2 pairs at 4.60 Å and in none of the N2–S2 pairs at 4.62 Å. Each spin is spread over several atoms or lies between them. The spin density's absolute value adds up to 1.13 μB per formula unit, and the moments within atomic spheres, without their signs, to 0.36. The state that counts as parallel spins has a net moment of 1.00 μB per formula unit.", "This is the lowest state found from 17 collinear starts. The list's distances and energies, per magnetic atom, are from rougher runs with fewer k-points, on the structure relaxed from parallel spins. With the two compared states relaxed and with the full k-points, this state lies 1.2 meV per magnetic atom below parallel spins. Most of the moment lies outside the spheres of the atoms that count as magnetic, so these energies aren't couplings between those atoms' spins. The list leaves out the starts that lost their opposed spins, or that were compared only on other k-points, and some higher states. The atoms that count as magnetic here are half of the N and all of the S.", "In r²SCAN+rVV10, a gap as narrow as this crystal's is often half the real one, or less."]}}